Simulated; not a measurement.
{"formula": "C4H14ClErO9", "space_group": "C2/c", "property": "effective masses", "method": {"name": "r²SCAN+rVV10 without spin–orbit coupling or phonons, as the bare bands' conductivity masses, averaged over each edge's carriers at 300 K", "program": "Our DFT code and BoltzTraP2 26.3.1"}, "notes": ["A carrier's mass is the harmonic mean over directions.", "The distance to the next band is the least at one k-point, among the states within 0.1 eV of the edge.", "Real 4f levels, which are left out, can lie within the gap, and then take the place of a band edge.", "Coordinates of k are in the reciprocal axes of the conventional cell.", "The remaining notes are on the crystal's structure and ground state.", "Er is calculated as trivalent, with its 4f electrons held in the core, so their moment and levels are left out. Its PAW file is pslibrary's, regenerated with an added f projector that was set by agreement with VASP.", "The gap in r²SCAN+rVV10 is usually too narrow, but the 4f levels that are left out, above all Pr's and Tb's, can really lie inside a wide gap, and make the real one narrower still."], "caution": "Some of these results are doubtful; see the notes after them.", "structure": {"cell": {"a": 12.992, "b": 11.396, "c": 7.671, "beta": 109.88}, "sites": [["Er", "4e", 0, 0.0566, 0.25], ["H", "8f", 0.0554, 0.3095, 0.3354], ["H", "8f", 0.0973, 0.4948, 0.4216], ["H", "8f", 0.095, 0.4111, 0.5808], ["H", "8f", 0.1595, 0.1308, 0.5934], ["H", "8f", 0.1711, 0.2905, 0.1001], ["H", "8f", 0.2348, 0.1095, 0.474], ["H", "8f", 0.2303, 0.3193, 0.8201], ["C", "8f", 0.1351, 0.1335, 0.9481], ["C", "8f", 0.2164, 0.2237, 0.0538], ["O", "4e", 0, 0.2592, 0.25], ["O", "8f", 0.0701, 0.0885, 0.0212], ["O", "8f", 0.1319, 0.0967, 0.7915], ["O", "8f", 0.131, 0.4235, 0.4887], ["O", "8f", 0.1603, 0.1322, 0.4661], ["Cl", "4e", 0, 0.6273, 0.25]], "relaxed_in": "r²SCAN+rVV10", "starting_structure": "a measured one from the Crystallography Open Database"}, "values": {"electron_mass_mₑ": 8.8, "electron_masses_by_direction_mₑ": {"at 18° from the normal to the bc plane": 3.6, "along b": 23, "at 18° from c": 39}, "electron_density_of_states_mass_mₑ": 10, "effective_density_of_conduction_states_at_300_K_per_cm3": 8.2e+20, "conduction_bottom_at": "Γ", "distance_to_the_next_conduction_band_eV": 0.0, "hole_mass_mₑ": 2.8, "hole_masses_by_direction_mₑ": {"at 9° from a": 1.8, "along b": 2.8, "at 9° from the normal to the ab plane": 6.5}, "hole_density_of_states_mass_mₑ": 2.7, "effective_density_of_valence_states_at_300_K_per_cm3": 1.1e+20, "valence_top_at": "zone-boundary point k = (1, 0, 0)", "distance_to_the_next_valence_band_eV": 0.03}, "ground_state": {"method": "r²SCAN+rVV10", "program": "our DFT code", "energy_above_hull_meV_per_atom": 39, "magnetic_order_without_4f_moments": "none"}, "notes_on_the_results": {"notes": ["HSE06 puts the valence top near k = (0.33, 0, 0.33), so the holes' masses may differ from these."], "on_the_method": {"known_error": "We have no test on bands as narrow as its electrons', whose masses depend strongly on the functional, and whose real carriers often hop as small polarons."}}, "run_times": {"this_property": ["Our DFT code, r²SCAN+rVV10 single point with band energies, 6 runs (58 atoms, 18 k-points): from 9 s (bands at 1 k-point) to 58 s (bands at 270 k-points) on 16 vCPUs (AMD EPYC), summing to 3.9 min.", "BoltzTraP2, band interpolation and Boltzmann transport (58 atoms, 15 bands, 545 irreducible k-points): 7 s on 4 vCPUs (Intel Xeon).", "Together these used 63 vCPU-minutes."]}}